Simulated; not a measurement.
{"formula": "TlGaGeF6", "space_group": "C2", "property": "electric field gradients and quadrupole couplings", "method": {"name": "r²SCAN", "program": "dft", "known_error": "In our tests on 74 crystals, 83 quadrupole couplings of various elements lay typically 10% from the measured ones, and within 25% four times in five, though small ones can be far off."}, "notes": ["The gradients are for atoms at rest. Vzz is the tensor's principal value of largest size. A coupling is the size of eQVzz/h, for the isotope's tabulated quadrupole moment Q (Stone, IAEA, INDC(NDS)-0833, 2021). A site's number counts its element's sites in the structure's order.", "Spin–orbit coupling is left out, which can move the gradients at and beside Tl. In our tests it moved some heavy elements' by next to nothing, and Bi's in Bi₂Se₃ by over half.", "We haven't compared a gradient at Tl with measurement, so the known error doesn't cover it.", "The remaining notes are on the crystal's structure and ground state.", "Without spin–orbit coupling, the gap in r²SCAN of a halide of Tl or Pb is typically about 10% too narrow.", "With spin–orbit coupling a gap in r²SCAN is usually too narrow, so it needn't be nearer the real one than the gap without."], "caution": "Some of these results are doubtful; see the notes after them.", "values": {"sites": {"Tl": {"Vzz_1e21_V_per_m2": -8.51, "asymmetry": 0.6}, "Ga": {"Vzz_1e21_V_per_m2": 9.05, "asymmetry": 0.11, "Vzz_axis": "towards a neighbouring F", "isotope": "69Ga", "quadrupole_coupling_size_MHz": 37.4, "highest_NQR_line_MHz": 18.7}, "Ge": {"Vzz_1e21_V_per_m2": -12.3, "asymmetry": 0.5, "isotope": "73Ge", "quadrupole_coupling_size_MHz": 58.5, "highest_NQR_line_MHz": 9.56}, "F1": {"Vzz_1e21_V_per_m2": 10.9, "asymmetry": 0.29}, "F2": {"Vzz_1e21_V_per_m2": -7.35, "asymmetry": 0.96}, "F3": {"Vzz_1e21_V_per_m2": 8.53, "asymmetry": 0.94}}}, "structure": {"cell": {"a": 5.078, "b": 11.635, "c": 5.416, "beta": 94.38}, "sites": [["Tl", "2a", 0, 0, 0], ["Ga", "2b", 0, 0.6572, 0.5], ["Ge", "2b", 0, 0.3133, 0.5], ["F", "4c", 0.0944, 0.5498, 0.279], ["F", "4c", 0.1406, 0.7759, 0.3012], ["F", "4c", 0.1516, 0.1884, 0.3159]], "relaxed_in": "r²SCAN", "starting_structure": "a calculated one from the Alexandria database"}, "ground_state": {"method": "r²SCAN", "program": "dft", "energy_above_hull_meV_per_atom": 115, "magnetic_order": "none"}, "notes_on_the_results": {"notes": ["By Löwdin's projections, Ga's p orbital along the axis of Vzz holds 0.36 electrons, and the two across it 0.38 each on average. These counts move charge from anions to cations, so they compare only between sites with like neighbours, and to about 0.03 electron. In our tests an imbalance of under 0.2 electron followed the gradient poorly.", "Where the asymmetry is near 1, Vzz's sign and axis say little."]}, "run_times": {"this_property": ["r²SCAN single point with electric field gradients (9 atoms, 288 k-points): 35 s on 4 vCPUs (Intel Xeon).", "r²SCAN single point (9 atoms, 288 k-points): 46 s on 4 vCPUs (Intel Xeon).", "Together these used 5.4 vCPU-minutes."]}}